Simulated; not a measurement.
{"title": "On MnCl₂(10-14), one Mn atom takes 2 H in exchange for the surface's halide", "sort": "ligand exchange", "process": "A model of a step in thermal atomic layer etching. Materials and reagents are varied systematically, so this pair needn't be a known or workable etch.", "surface": "MnCl₂(10-14). The reacting atom is one of the top Mn atoms, chosen for its low coordination. It starts with 5 Cl as neighbours, of which no Cl is terminal.", "notation": "Each energy is that of its equation's right side less the left, so it's negative where energy is released. What isn't in square brackets is a gas.", "series": [{"series": "On chlorides, heavier halides and chlorinated surfaces, a metal atom takes 2 H in exchange for the surface's halide", "what_changes": "the surface", "here": "MnCl₂(10-14)"}, {"series": "On the (10-14) face of a dichloride of the CdCl₂ type, a metal atom takes 2 H in exchange for the surface's halide", "what_changes": "the compound", "here": "MnCl₂"}, {"series": "On MnCl₂(10-14), one Mn atom takes 2 of an anionic ligand in exchange for the surface's halide", "what_changes": "the ligand", "here": "H"}, {"series": "On MnCl₂(10-14), one Mn atom takes one H after another", "what_changes": "their number", "here": 2}, {"series": "On chlorides, heavier halides and chlorinated surfaces, a metal atom takes as many H as its valence", "what_changes": "the surface", "here": "MnCl₂(10-14)"}], "method": {"slab": "The slab was cut from the crystal, at r²SCAN+rVV10's lattice, as a stoichiometric and nonpolar one whose ending the learned potential PET-MAD chose. Both its sides were relaxed in r²SCAN+rVV10 before its lowest atoms were held. Its ions start in high spin, all parallel. The searches for lower electronic states keep that order, and no Hubbard U is used. For this record DFT relaxed all but the 18 held atoms of the slab's 72 (Mn₂₄Cl₄₈), in a periodic cell of 13.15 by 13.15 Å at 66° (1.58 nm²) that is 27.5 Å high.", "dft": "Plane-wave PAW DFT in our DFT code, with a cutoff of 570 eV (around which the plane waves fade out), the Γ point alone, Gaussian smearing of 0.02 eV and a dipole correction. Each gas is one molecule in a box, at the same cutoff. Structures were converged on r²SCAN+rVV10's own forces, to 0.03 eV/Å unless a doubt says otherwise, by our optimiser, in which a learned potential only chooses the next point. Each energy is then a single point with a search for lower electronic states, magnetic ones included. The values in HSE06-D3(BJ), rev-vdW-DF2, RPBE and ωB97M-V are such single points on r²SCAN+rVV10's structures, and not those methods' own minima or saddles. RPBE has no dispersion term, so can put a state that dispersion binds, as it does a large adsorbed molecule, far too high.", "search": "Each changed surface was searched with the potential PET-MAD-S 1.6, learned from r²SCAN without spin, with D3(BJ) added, in 144 to 480 relaxations from random starts, short hot dynamics, ligands placed anew and hops of anions. That potential was shown Mg in place of Mn. The lowest forms were then annealed and ranked again by a second learned potential, for further starts. Only forms in which every ligand is whole and bonded to the reacting atom, and no other metal atom has moved by over 1.6 Å, were counted. Those counts include a deeper search, from new starts and with more moves of anions, for the surface with 2 H on its Mn atom and 2 Cl fewer and the surface without its Mn atom and 2 Cl. The vacancy was also searched without the limit on moves, which gained 0.1 eV at most. Molecules' shapes and spins were searched with the learned potential OrbMol-v2. DFT relaxed the lowest one or few of each, and its own lowest is given. A lower form may exist.", "crystal": "The bulk crystal is MnCl₂ in the space group R-3m, relaxed in r²SCAN+rVV10, with a 7×7×7 mesh of k-points. It starts as a ferromagnet, and its largest moment in μB ends at 4.6 in HSE06-D3(BJ), 4.6 in RPBE, 4.5 in rev-vdW-DF2, 4.6 in r²SCAN+rVV10 and 4.6 in ωB97M-V."}, "known_errors": ["This sort missed our check against the temperatures at which chlorosilanes and TiCl₄ begin to etch fluoride powders, which tests only an order. Over 17 cases, the energy of an atom's whole removal from one flat face in r²SCAN+rVV10 put 28 of 38 like pairs (74%) in the measured order, where the mark was 75% and chance gives 50%. Those cases rest on seven slabs, and no other ligand or sort of surface was tested.", "A search with twice the effort and another seed led DFT to a form of one of the changed surfaces over 0.1 eV lower in 11 of 46 repeated cases (by up to 1.33 eV). Those repeats were made without any deeper search. On halides, slabs with 1.5 to 2.1 times the atoms changed 12 cases' energies by 0.076 eV on average (2.1% of their mean size), and by at most 0.22. VASP, on the same structures and where it found the same total moments, changed 26 cases' energies by 0.035 eV on average (1.3% of their mean size), and by at most 0.18. A finer k-mesh changed 24 cases' energies by 0.007 eV on average (0.2% of their mean size), and by at most 0.08.", "With two or more ligands on the atom, one search alone can miss a far lower form. ", "Molecules and crystals passed our check of the changes between like cases, against measured or tabulated enthalpies, which include the vibrations that these energies lack. r²SCAN+rVV10's mean errors, with their shares of the enthalpies' mean size, were 0.17 eV (5%) for 19 sublimations of halides, 0.10 eV (9%) for 13 gaseous dimers and adducts, 0.31 eV (33%) for 9 gas reactions that each exchange two to four F for Cl (half of it from InF₃ alone) and 0.33 eV (35%) for 4 reactions that form gaseous acetylacetonates. In the first two groups its values mostly lie above the enthalpies. On r²SCAN+rVV10's structures the four shares were 4, 8, 50 and 52% in HSE06-D3(BJ); 11, 10, 39 and 46% in rev-vdW-DF2; 43, 42, 41 and 53% in RPBE; 4, 5, 35 and 24% in ωB97M-V.", "Energies are electronic ones, extrapolated to no smearing, with no zero-point, thermal or entropy terms and no spin–orbit coupling. They hold for this slab and coverage, and the slab's size wasn't varied for this case.", "These are differences between minima. No barrier was calculated, nor any decomposition of the ligands, and each gas is the one written molecule, though some would condense or form larger ones."], "values": [{"quantity": "energy to take up the last ligand from its acid", "definition": "[the surface with 1 H on its Mn atom and 1 Cl fewer] + H₂ → [the surface with 2 H on its Mn atom and 2 Cl fewer] + HCl", "eV": {"r²SCAN+rVV10": 2.05, "HSE06-D3(BJ)": 1.99, "rev-vdW-DF2": 1.89, "RPBE": 1.5, "ωB97M-V": 2.06}, "agreement": "The 4 methods with dispersion agree on the sign, and span 0.17 eV, or 8% of r²SCAN+rVV10's value. RPBE, without dispersion, has the same sign as r²SCAN+rVV10."}, {"quantity": "energy for the atom to leave with its ligands", "definition": "[the surface with 2 H on its Mn atom and 2 Cl fewer] → [the surface without its Mn atom and 2 Cl] + MnH₂", "eV": {"r²SCAN+rVV10": 2.43, "HSE06-D3(BJ)": 2.54, "rev-vdW-DF2": 2.19, "RPBE": 1.54, "ωB97M-V": 2.5}, "agreement": "The 4 methods with dispersion agree on the sign, and span 0.35 eV, or 14% of r²SCAN+rVV10's value. RPBE, without dispersion, has the same sign as r²SCAN+rVV10."}, {"quantity": "energy for the atom to leave as its plain halide", "definition": "[the starting surface] → [the surface without its Mn atom and 2 Cl] + MnCl₂", "eV": {"r²SCAN+rVV10": 2.81, "HSE06-D3(BJ)": 3.01, "rev-vdW-DF2": 2.31, "RPBE": 1.07, "ωB97M-V": 3.09}, "agreement": "The 4 methods with dispersion agree on the sign, and span 0.78 eV, or 28% of r²SCAN+rVV10's value. RPBE, without dispersion, has the same sign as r²SCAN+rVV10."}, {"quantity": "energy of the whole removal from this site", "definition": "[the starting surface] + 2 H₂ → [the surface without its Mn atom and 2 Cl] + MnH₂ + 2 HCl", "eV": {"r²SCAN+rVV10": 6.53, "HSE06-D3(BJ)": 6.48, "rev-vdW-DF2": 5.99, "RPBE": 4.58, "ωB97M-V": 6.53}, "agreement": "The 4 methods with dispersion agree on the sign, and span 0.54 eV, or 8% of r²SCAN+rVV10's value. RPBE, without dispersion, has the same sign as r²SCAN+rVV10."}, {"quantity": "energy of the whole removal from the bulk crystal", "definition": "[one Mn atom's share of the bulk crystal] + 2 H₂ → MnH₂ + 2 HCl", "eV": {"r²SCAN+rVV10": 6.01, "HSE06-D3(BJ)": 5.88, "rev-vdW-DF2": 5.57, "RPBE": 4.37, "ωB97M-V": 5.91}, "agreement": "The 4 methods with dispersion agree on the sign, and span 0.44 eV, or 7% of r²SCAN+rVV10's value. RPBE, without dispersion, has the same sign as r²SCAN+rVV10."}], "notes": ["In the search for the surface with 2 H on its Mn atom and 2 Cl fewer, the learned potential met a form 0.36 eV below its own lowest, in which a ligand broke up or bonded to another atom than a metal's, and which DFT didn't calculate. That form was passed over, so the state may be metastable."], "states": {"about": "All of these are r²SCAN+rVV10's, unless a key names another method. An atom's number is its place in the cell, and a bonded neighbour is any atom within about 1.3 times the sum of the covalent radii. Atoms' moments are Hirshfeld's. A slab's gap and edges are those of the whole thin slab at its k-points, surface states and underside included, so they aren't the material's own. Where a molecule has no bound empty level, its LUMO is a state of its box. The dipole is the whole cell's, and is positive where its positive end is on top. Numbers differ from state to state. Positions are those of the reacting atom, its ligands and their bonded neighbours, or of the atoms around a vacancy, with the vacuum along +z.", "each": [{"state": "the starting surface", "formula": "Mn₂₄Cl₄₈", "bonded_neighbours_Å": {"Mn10": "Cl62 2.41, Cl61 2.41, Cl28 2.46, Cl59 2.59, Cl60 2.59"}, "bonds_that_tie_it_to_the_surface_Å": {"Mn10": [2.41, 2.41, 2.46, 2.59, 2.59]}, "bader_charges_e": {"Mn10": 1.41}, "moments_muB": {"cell": 120.0, "Mn10": 4.63, "sizes on the other Mn": "4.61 to 4.63"}, "gap_eV": {"r²SCAN+rVV10": 2.5, "HSE06-D3(BJ)": 4.2}, "band_edges_from_the_vacuum_eV": {"r²SCAN+rVV10": {"highest_filled": -6.2, "lowest_empty": -3.71}, "HSE06-D3(BJ)": {"highest_filled": -7.09, "lowest_empty": -2.89}}, "dipole_e_Å": 0.0, "positions_Å": "Mn10 12.88 0.41 13.81; Cl28 13.06 0.14 11.37; Cl59 15.41 -0.12 13.95; Cl60 12.34 -2.12 13.95; Cl61 13.61 2.65 14.31; Cl62 10.54 0.65 14.31"}, {"state": "the surface with 1 H on its Mn atom and 1 Cl fewer", "formula": "Mn₂₄HCl₄₇", "other_starts_relaxed_by_dft_lie_higher_by_eV": [0.0, 0.06, 1.06], "bonded_neighbours_Å": {"Mn10": "H72 1.85, Cl61 2.40, Cl28 2.45, Cl60 2.59, Cl59 2.75"}, "bonds_that_tie_it_to_the_surface_Å": {"Mn10": [2.4, 2.45, 2.59, 2.75]}, "ligands'_bonds_to_metal_atoms_Å": ["H: H72–Mn10 1.85, H72–Mn15 1.85"], "rise_from_its_starting_place_Å": -0.06, "bader_charges_e": {"Mn10": 1.36, "H72": -0.57}, "moments_muB": {"cell": 120.0, "Mn10": 4.68, "sizes on the other Mn": "4.60 to 4.68"}, "gap_eV": {"r²SCAN+rVV10": 2.24, "HSE06-D3(BJ)": 3.83}, "dipole_e_Å": 0.07}, {"state": "the surface with 2 H on its Mn atom and 2 Cl fewer", "formula": "Mn₂₄H₂Cl₄₆", "other_starts_relaxed_by_dft_lie_higher_by_eV": [0.01, 0.01], "bonded_neighbours_Å": {"Mn10": "H72 1.86, H71 1.91, Cl60 2.44, Cl28 2.47"}, "bonds_that_tie_it_to_the_surface_Å": {"Mn10": [2.44, 2.47]}, "ligands'_bonds_to_metal_atoms_Å": ["H: H71–Mn10 1.91, H71–Mn15 1.78", "H: H72–Mn10 1.86, H72–Mn24 1.83"], "rise_from_its_starting_place_Å": -0.11, "bader_charges_e": {"Mn10": 1.33, "H71": -0.57, "H72": -0.57, "sum over the ligands": -1.15}, "moments_muB": {"cell": 120.0, "Mn10": 4.69, "sizes on the other Mn": "4.60 to 4.73"}, "gap_eV": {"r²SCAN+rVV10": 1.74, "HSE06-D3(BJ)": 3.27}, "band_edges_from_the_vacuum_eV": {"r²SCAN+rVV10": {"highest_filled": -5.31, "lowest_empty": -3.56}, "HSE06-D3(BJ)": {"highest_filled": -6.0, "lowest_empty": -2.73}}, "dipole_e_Å": 0.13, "positions_Å": "Mn10 12.71 -0.10 13.69; Mn15 9.64 -1.49 13.76; Mn24 12.58 -2.38 11.56; Cl28 13.08 0.15 11.26; Cl60 13.33 2.17 14.32; H71 10.89 -0.31 14.23; H72 12.67 -1.92 13.33"}, {"state": "H₂", "formula": "H₂", "bonded_neighbours_Å": {"H1": "H2 0.74"}, "bader_charges_e": {"H1": 0.0, "H2": 0.0}}, {"state": "HCl", "formula": "HCl", "bonded_neighbours_Å": {"H1": "Cl2 1.28"}, "bader_charges_e": {"H1": 0.29, "Cl2": -0.29}}, {"state": "the surface without its Mn atom and 2 Cl", "formula": "Mn₂₃Cl₄₆", "bonded_neighbours_Å": {"Cl27": "Mn22 2.41, Mn23 2.41", "Cl58": "Mn21 2.30, Mn22 2.53", "Cl59": "Mn14 2.30, Mn23 2.53", "Mn22": "Cl27 2.41, Cl58 2.53, Cl52 2.53, Cl57 2.61, Cl48 2.61, Cl46 2.66", "Mn23": "Cl27 2.41, Cl59 2.53, Cl52 2.53, Cl44 2.61, Cl55 2.61, Cl50 2.66", "Mn21": "Cl58 2.30, Cl63 2.35, Cl57 2.43, Cl56 2.44", "Mn14": "Cl59 2.30, Cl60 2.35, Cl44 2.43, Cl45 2.44"}, "moments_muB": {"cell": 115.0, "sizes on the other Mn": "4.60 to 4.63"}, "gap_eV": {"r²SCAN+rVV10": 2.47, "HSE06-D3(BJ)": 4.17}, "dipole_e_Å": 0.17, "positions_Å": "Mn14 9.83 -2.12 13.86; Mn21 16.43 2.19 13.86; Mn22 15.44 -0.28 11.58; Mn23 12.49 -2.21 11.58; Cl27 13.07 0.13 11.41; Cl58 15.49 0.10 14.08; Cl59 12.12 -2.10 14.08"}, {"state": "MnH₂", "formula": "MnH₂", "other_starts_relaxed_by_dft_lie_higher_by_eV": [0.0], "bonded_neighbours_Å": {"Mn1": "H2 1.68, H3 1.68"}, "bader_charges_e": {"Mn1": 1.08, "H2": -0.54, "H3": -0.54}, "moments_muB": {"molecule": 5.0, "Mn1": 5.02}, "homo_lumo_gap_eV": {"r²SCAN+rVV10": 3.5, "HSE06-D3(BJ)": 4.29}, "positions_Å": "Mn1 8.05 8.02 7.91; H2 7.08 7.70 6.59; H3 9.02 8.34 9.24"}, {"state": "MnCl₂", "formula": "MnCl₂", "bonded_neighbours_Å": {"Mn1": "Cl2 2.16, Cl3 2.16"}, "bader_charges_e": {"Mn1": 1.31, "Cl3": -0.66}, "moments_muB": {"molecule": 5.0, "Mn1": 4.75, "Cl2": 0.13, "Cl3": 0.13}}]}, "run_times": ["r²SCAN+rVV10 relaxation in our DFT code, with the learned potential PET-MAD choosing the steps, 10 runs (69 to 72 atoms): 179 to 787 s each on 16 vCPUs (AMD EPYC, Intel Xeon).", "r²SCAN+rVV10 single point in our DFT code, with a search for lower electronic states, 10 runs (69 to 72 atoms): 123 to 576 s each on 16 vCPUs (AMD EPYC, AMD EPYC 9755, Intel Xeon, Intel Xeon 6975P-C).", "search for low forms with the learned potential PET-MAD and D3(BJ), 7 runs (69 to 72 atoms): 543 to 1,474 s each on 16 vCPUs (AMD EPYC, Intel Xeon).", "search for low forms with the learned potential PET-MAD and D3(BJ) (72 atoms): 858 s on 32 vCPUs (AMD EPYC).", "rev-vdW-DF2 single point in our DFT code, with a search for lower electronic states, 5 runs (69 to 72 atoms): 45 to 133 s each on 16 vCPUs (AMD EPYC, Intel Xeon, Intel Xeon 6975P-C).", "RPBE single point in our DFT code, with a search for lower electronic states, 5 runs (69 to 72 atoms): 33 to 70 s each on 16 vCPUs (AMD EPYC, AMD EPYC 9755, Intel Xeon 6975P-C).", "HSE06-D3(BJ) single point in our DFT code, with a search for lower electronic states, 3 runs (69 to 72 atoms): 20 to 24 s each on one H200.", "ωB97M-V single point in our DFT code, with a search for lower electronic states, 2 runs (69 to 72 atoms): 53 to 66 s each on one H200.", "anneals by molecular dynamics, and relaxations with a learned potential, and not DFT, 4 runs (69 to 72 atoms): 47 to 120 s each on one shared H100.", "HSE06-D3(BJ) single point in our DFT code, with a search for lower electronic states, 2 runs (72 atoms): 467 to 631 s each on 16 vCPUs (AMD EPYC, Intel Xeon).", "ωB97M-V single point in our DFT code, with a search for lower electronic states (72 atoms): 2,640 s on 16 vCPUs (Intel Xeon).", "a run of our DFT code that needed more memory (72 atoms): 5,166 s on 16 vCPUs (Intel Xeon).", "ωB97M-V single point in our DFT code, with a search for lower electronic states, 2 runs (69 to 72 atoms): 72 to 73 s each on one H100.", "search for a molecule's low forms with the learned potential OrbMol-v2, 4 runs (2 to 3 atoms): 9 to 31 s each on 8 vCPUs (AMD EPYC, Intel Xeon).", "r²SCAN+rVV10 relaxation of a molecule in our DFT code, with the learned potential OrbMol-v2 choosing the steps, 5 runs (2 to 3 atoms): 10 to 163 s each on 16 vCPUs (AMD EPYC, Intel Xeon).", "r²SCAN+rVV10 single point of a molecule in our DFT code, with a search for lower electronic states, 5 runs (2 to 3 atoms): 37 to 101 s each on 8 vCPUs (AMD EPYC, AMD EPYC 9755).", "rev-vdW-DF2 single point of a molecule in our DFT code, with a search for lower electronic states, 4 runs (2 to 3 atoms): 16 to 46 s each on 8 vCPUs (AMD EPYC, AMD EPYC 9755).", "RPBE single point of a molecule in our DFT code, with a search for lower electronic states, 4 runs (2 to 3 atoms): 8 to 32 s each on 8 vCPUs (AMD EPYC, AMD EPYC 9755).", "HSE06-D3(BJ) single point of a molecule in our DFT code, with a search for lower electronic states, 3 runs (2 to 3 atoms): 17 to 31 s each on 8 vCPUs (AMD EPYC, AMD EPYC 9755).", "ωB97M-V single point of a molecule in our DFT code, with a search for lower electronic states, 3 runs (2 to 3 atoms): 60 to 206 s each on 8 vCPUs (AMD EPYC, AMD EPYC 9755).", "HSE06-D3(BJ) single point of a molecule in our DFT code, with a search for lower electronic states (3 atoms): 15 s on one H200.", "ωB97M-V single point of a molecule in our DFT code, with a search for lower electronic states (3 atoms): 23 s on one H200.", "r²SCAN+rVV10 single point of the bulk crystal in our DFT code, with a search for lower electronic states (3 atoms): 7 s on 16 vCPUs (AMD EPYC).", "rev-vdW-DF2 single point of the bulk crystal in our DFT code, with a search for lower electronic states (3 atoms): 6 s on 16 vCPUs (AMD EPYC).", "RPBE single point of the bulk crystal in our DFT code, with a search for lower electronic states (3 atoms): 6 s on 16 vCPUs (AMD EPYC).", "HSE06-D3(BJ) single point of the bulk crystal in our DFT code, with a search for lower electronic states (3 atoms): 14 s on one H100.", "ωB97M-V single point of the bulk crystal in our DFT code, with a search for lower electronic states (3 atoms): 23 s on one H200."]}